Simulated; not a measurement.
{"material": "amorphous Sn₄₃In₃₉Ga₁₈ oxide", "family": "amorphous oxide semiconductors", "design": {"base": "Sn", "second": "In", "second_percent": 39, "third": "Ga", "third_percent": 18, "fourth": null, "fourth_percent": 0}, "nominal_atomic_percent": {"Ga": 6.63, "In": 14.36, "O": 63.17, "Sn": 15.84}, "method": "One cell of this glass, which learned potentials quenched from the melt and DFT then relaxed. One cell's values scatter about the glass's. Springs kept the hot anions from pairing. So fast a quench leaves more disorder than a real glass has, and the composition may really crystallise or unmix. VASP then calculated the cells in r²SCAN+rVV10 at one k-point, without spin. A cell counts as relaxed if no force is over 0.15 eV/Å. A learned potential proposes how the ions follow a strain or a field, and directions in which it slides are pinned. That can leave one cell's modulus a fifth too high. The moduli are Voigt's averages, an upper bound. Neighbours are counted within 1.32 times the cation's usual distance to its three nearest anions, and their means are over the cations. The mean bond length averages each kind of bond's median. The formation energy is from the elements' crystals and molecules, whose runs had their own cutoff and k-meshes, with no correction. The electrons' responses are plain r²SCAN's. The spectrum is of independent electrons on a finer mesh, with the empty bands raised by HSE06's shift. Tauc's line is fitted where α is 30,000 to 200,000 per cm, and no gap is given where it ends well below the cells' lowest transitions. The index is at 633 nm, from ε∞ in a finite field, with that spectrum's dispersion.", "check_against_measurements": {"summary": "Against measurements on dense films and bulk glasses of oxides and oxynitrides, this method's mean error, and its root-mean-square error in a change, were: density 1% low and 5% (45 cases); Young's modulus 18% low and 21% (29 cases); index 1% high and 3% (34 cases); dielectric constant κ 3% low and 37% (76 cases); Tauc gap 13% low and 23% (31 cases, and 1 with no value). Over amorphous materials of all sorts, they were 1% high and 2% for 50 bond lengths, and 1% high and 13% for 53 coordination numbers. No formation energy or thermal conductivity was compared.", "properties": {"density": {"bar": "met", "least_change_taken_as_resolved": "12%"}, "Young's modulus": {"bar": "missed, with an error in a change of 21% (23% among films), against a bar of 11% and 64% for predicting no change", "least_change_taken_as_resolved": "26%"}, "refractive index": {"bar": "missed, with an error in a change of 4.1% among films, against a bar of 3.5% and 19% for predicting no change", "least_change_taken_as_resolved": "7%"}, "dielectric constant κ": {"bar": "missed, with an error in a change of 37% (45% among films), against a bar of 15% and 90% for predicting no change", "least_change_taken_as_resolved": "57%"}, "mean bond length": {"bar": "missed, with an error in a change of 2.7% among films, against a bar of 2% and 22% for predicting no change", "least_change_taken_as_resolved": "4%"}, "mean coordination number": {"bar": "missed, with an error in a change of 13% (15% among films), against a bar of 10% and 69% for predicting no change", "least_change_taken_as_resolved": "17%"}}}, "atoms_in_the_cell": {"Ga": 6, "In": 14, "O": 62, "Sn": 16}, "density_g_per_cm3": 6.544, "youngs_modulus_gpa": 124.005, "mean_coordination": 5.639, "mean_bond_length_angstrom": 2.082, "formation_energy_ev_per_atom": -1.82, "bulk_modulus_gpa": 110.668, "shear_modulus_gpa": 47.213, "failures": [], "structure_from_the_learned_potential": {"cubic_cell_side_angstrom": 10.77, "positions_angstrom": {"Ga": [[6.539, 2.463, 4.875], [8.277, 8.686, 8.241], [0.334, 10.116, 4.263], [9.891, 2.939, 0.211], [3.717, 3.569, 1.989], [8.93, 7.656, 5.042]], "In": [[10.691, 0.278, 9.38], [8.922, 0.678, 2.695], [5.412, 9.106, 5.397], [1.749, 7.266, 5.104], [5.294, 1.052, 7.304], [5.376, 0.737, 1.896], [0.428, 7.93, 9.835], [4.621, 6.481, 0.349], [7.334, 0.475, 10.138], [0.252, 3.385, 3.423], [7.356, 3.544, 1.865], [9.238, 6.664, 1.969], [3.003, 1.236, 4.59], [2.29, 2.618, 9.718]], "O": [[4.046, 10.557, 8.576], [7.764, 10.428, 1.368], [1.818, 3.799, 8.021], [1.583, 1.206, 8.23], [1.172, 1.533, 3.39], [0.247, 7.078, 0.898], [8.534, 4.266, 0.076], [2.372, 10.029, 3.364], [7.798, 2.209, 6.237], [7.155, 7.274, 8.5], [3.116, 5.212, 0.72], [4.1, 2.734, 8.264], [9.402, 0.152, 4.618], [4.926, 5.314, 5.45], [10.005, 3.661, 7.735], [7.245, 4.198, 4.761], [10.184, 3.092, 5.248], [6.488, 0.052, 5.724], [3.883, 2.846, 0.222], [4.939, 7.891, 7.045], [6.517, 1.898, 8.77], [10.591, 5.295, 2.749], [9.974, 0.84, 7.436], [1.707, 9.596, 9.498], [3.813, 8.033, 4.721], [6.016, 5.054, 10.336], [7.367, 4.84, 7.709], [9.198, 1.417, 10.243], [7.443, 10.333, 8.25], [2.103, 4.051, 2.711], [2.212, 2.874, 5.669], [2.366, 5.788, 6.4], [7.834, 7.328, 0.445], [0.963, 1.427, 0.189], [5.715, 9.762, 0.225], [6.814, 7.167, 5.157], [8.35, 8.158, 3.175], [6.394, 2.123, 0.584], [9.669, 9.2, 9.355], [6.983, 1.772, 3.203], [5.429, 9.658, 3.03], [3.881, 10.707, 6.015], [3.948, 1.88, 2.865], [3.4, 0.17, 0.877], [5.424, 7.16, 2.261], [3.228, 8.185, 0.947], [5.329, 4.296, 2.519], [1.239, 0.257, 5.763], [0.011, 8.312, 4.671], [0.582, 3.985, 10.475], [10.688, 10.251, 2.319], [7.667, 5.455, 2.551], [8.65, 8.908, 6.429], [2.003, 8.381, 7.016], [9.466, 2.639, 2.051], [9.41, 6.008, 5.735], [1.698, 6.466, 9.086], [4.5, 5.347, 8.004], [4.869, 2.491, 5.688], [9.74, 6.348, 9.076], [4.22, 7.695, 9.483], [2.238, 6.963, 3.11]], "Sn": [[3.618, 8.48, 2.841], [6.099, 6.256, 6.941], [2.401, 10.287, 7.361], [7.868, 5.792, 9.693], [1.635, 0.427, 1.801], [0.384, 4.991, 8.706], [8.393, 0.239, 6.39], [5.441, 3.206, 9.763], [8.691, 4.181, 6.216], [3.597, 4.042, 6.614], [0.543, 2.237, 6.719], [6.109, 5.684, 3.803], [3.253, 6.993, 7.851], [6.868, 8.656, 1.751], [1.51, 5.754, 1.737], [3.779, 9.522, 10.268]]}}, "structure_relaxed_by_dft": {"cubic_cell_side_angstrom": 10.766, "positions_angstrom": {"Ga": [[6.533, 2.445, 4.869], [8.254, 8.69, 8.242], [0.346, 10.105, 4.259], [9.904, 2.942, 0.222], [3.718, 3.576, 1.98], [8.93, 7.653, 5.039]], "In": [[10.684, 0.278, 9.38], [8.917, 0.672, 2.691], [5.406, 9.104, 5.387], [1.745, 7.244, 5.097], [5.305, 1.04, 7.308], [5.369, 0.742, 1.892], [0.411, 7.926, 9.822], [4.628, 6.487, 0.349], [7.334, 0.484, 10.134], [0.253, 3.389, 3.429], [7.368, 3.544, 1.873], [9.238, 6.67, 1.964], [3.008, 1.243, 4.589], [2.299, 2.613, 9.715]], "O": [[4.043, 10.556, 8.574], [7.77, 10.418, 1.356], [1.813, 3.79, 8.021], [1.589, 1.203, 8.23], [1.173, 1.532, 3.387], [0.247, 7.094, 0.898], [8.534, 4.27, 0.078], [2.367, 10.022, 3.367], [7.802, 2.204, 6.235], [7.136, 7.272, 8.504], [3.126, 5.21, 0.716], [4.098, 2.729, 8.26], [9.404, 0.15, 4.615], [4.931, 5.297, 5.451], [9.994, 3.653, 7.753], [7.243, 4.19, 4.759], [10.189, 3.1, 5.258], [6.488, 0.059, 5.7], [3.893, 2.836, 0.217], [4.933, 7.886, 7.039], [6.531, 1.914, 8.76], [10.578, 5.291, 2.741], [9.973, 0.837, 7.438], [1.696, 9.591, 9.495], [3.811, 8.012, 4.72], [6.015, 5.059, 10.328], [7.365, 4.836, 7.713], [9.194, 1.424, 10.237], [7.414, 10.343, 8.236], [2.101, 4.047, 2.712], [2.21, 2.879, 5.665], [2.367, 5.773, 6.397], [7.814, 7.326, 0.445], [0.953, 1.454, 0.195], [5.706, 9.767, 0.228], [6.82, 7.163, 5.159], [8.343, 8.164, 3.177], [6.395, 2.131, 0.583], [9.642, 9.205, 9.369], [6.982, 1.759, 3.193], [5.422, 9.656, 3.027], [3.883, 10.696, 6.008], [3.948, 1.881, 2.864], [3.384, 0.182, 0.866], [5.419, 7.157, 2.27], [3.223, 8.189, 0.946], [5.336, 4.294, 2.521], [1.242, 0.262, 5.763], [0.009, 8.299, 4.669], [0.597, 4.021, 10.495], [10.683, 10.241, 2.303], [7.678, 5.456, 2.56], [8.65, 8.906, 6.432], [2.005, 8.377, 7.003], [9.464, 2.637, 2.057], [9.411, 5.998, 5.742], [1.693, 6.467, 9.075], [4.5, 5.338, 8.006], [4.863, 2.482, 5.687], [9.733, 6.344, 9.074], [4.211, 7.698, 9.479], [2.231, 6.944, 3.098]], "Sn": [[3.607, 8.468, 2.843], [6.098, 6.254, 6.94], [2.4, 10.282, 7.353], [7.865, 5.791, 9.691], [1.627, 0.428, 1.796], [0.387, 4.987, 8.706], [8.394, 0.238, 6.384], [5.447, 3.212, 9.752], [8.687, 4.17, 6.222], [3.603, 4.037, 6.607], [0.546, 2.237, 6.723], [6.113, 5.681, 3.802], [3.252, 6.988, 7.848], [6.864, 8.656, 1.755], [1.5, 5.74, 1.716], [3.772, 9.522, 10.264]]}}, "run_times": ["melt and quench on the learned potential PET-MAD-S 1.6 (with VASP's single points, to correct its pressure), 3 runs (103 atoms): 2,277 to 5,259 s each on 16 vCPUs (AMD EPYC, Intel Xeon).", "r²SCAN+rVV10 relaxation in VASP, 6 runs (98 to 103 atoms): 743 to 7,980 s each on 16 vCPUs (AMD EPYC, Intel Xeon).", "r²SCAN response to a field in VASP, 4 runs (98 to 103 atoms): 1,195 to 4,718 s each on 16 vCPUs (AMD EPYC, Intel Xeon).", "r²SCAN+rVV10 force constants in VASP, 4 runs (98 to 103 atoms): 1,351 to 3,161 s each on 16 vCPUs (AMD EPYC, Intel Xeon).", "r²SCAN+rVV10 elastic constants in VASP, 6 runs (98 to 103 atoms): 2,394 to 4,567 s each on 16 vCPUs (AMD EPYC, Intel Xeon).", "HSE06 levels in VASP, 4 runs (98 to 103 atoms): 225 to 851 s each on 16 vCPUs (AMD EPYC, Intel Xeon).", "r²SCAN optical spectrum in VASP, 4 runs (98 to 103 atoms): 1,419 to 1,754 s each on 16 vCPUs (Intel Xeon).", "melt and quench on the learned potential PET-MAD-S 1.6, 3 runs (98 to 103 atoms): 2,195 to 3,786 s each on 16 vCPUs (AMD EPYC, Intel Xeon)."]}